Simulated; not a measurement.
{"formula": "Ge4Se3S", "space_group": "P-1", "property": "core-level shift in X-ray photoemission", "of": {"line": "S 2p", "reference": "2H-TaS₂, in space group 194"}, "method": {"name": "r²SCAN without spin–orbit coupling, with a core electron taken out of one atom in a supercell of 64 atoms, and the valence electrons relaxed (ΔSCF). Our own script subtracts the reference crystal's result", "program": "VASP 6.6.1, with our DFT code and pydefect 0.10.1 for a charged supercell's images", "known_error": "In our tests on 31 lines of mostly covalent crystals with a gap and no oxygen or halogen, it missed the measured shifts by 0.3 eV on average, usually too high, and by about 0.9 in diamond, AlN and ZnS, while in ionic oxides most shifts were about 1 eV too high."}, "notes": ["The hole leaves the supercell charged. The screening part includes a correction of +0.15 eV for its periodic images, with the electrons' permittivity of 11.8 to 12.9 that our DFT code gives in r²SCAN.", "Counted from the valence band's top, as the known error's measurements of such crystals are too, a shift tells as much of that top as of the atom's charge. Counted from the Fermi level, as most spectra are, the line would lie higher by up to that top's real distance from the conduction band. The top is r²SCAN's, whose error differs between kinds of state, so a small shift between two crystals with unlike tops may be the functional's.", "A positive shift is a higher binding energy than the reference's. The initial-state part is from the level's depth in the ground state, and the screening part is positive where the hole is screened less well than in the reference. Satellites, vibrations and surfaces are left out.", "The level's depth is from the crystal's own cell, and the screening part from two runs of the supercell with the same settings, with the hole and without. There the hole's atom is a species of its own, and the others may have softer PAW files.", "The reference was calculated at its measured structure.", "The remaining notes are on the crystal's structure and ground state.", "The gap in r²SCAN+rVV10 is typically 20 to 30% too narrow, by our tests."], "values": {"binding_energy_from_the_valence_band_top_eV": 161.51, "binding_energy_shift_eV": 0.7, "initial_state_part_eV": 0.63, "screening_part_eV": 0.07, "counted_from": "the valence band's top", "reference_counted_from": "the Fermi level"}, "structure": {"cell": {"a": 5.877, "b": 5.877, "c": 11.481, "alpha": 101.78, "beta": 102.24, "gamma": 100.62}, "sites": [["Ge", "2i", 0.1279, 0.2457, 0.1247], ["Ge", "2i", 0.2415, 0.6162, 0.6207], ["Ge", "2i", 0.244, 0.8698, 0.3799], ["Ge", "2i", 0.3624, 0.255, 0.8678], ["Se", "2i", 0.2074, 0.6968, 0.1511], ["Se", "2i", 0.2975, 0.8065, 0.8499], ["Se", "2i", 0.3034, 0.2988, 0.3547], ["S", "2i", 0.1889, 0.2113, 0.6501]], "relaxed_in": "r²SCAN+rVV10", "starting_structure": "an ordered model of a disordered alloy, made by putting other elements into a structure from the Materials Project or the Crystallography Open Database and relaxing it with the learned potential PET-OMat"}, "ground_state": {"method": "r²SCAN+rVV10", "program": "our DFT code", "energy_above_hull_meV_per_atom": 31, "magnetic_order": "none"}, "run_times": {"this_property": ["Our DFT code, r²SCAN DFPT permittivity and Born charges with their ground state (16 atoms, 108 k-points, 256-point k-mesh for the density and further k-points of its own for the field's response): 8.9 min on 16 vCPUs (AMD EPYC).", "pydefect, image-charge correction: 2 s on 4 vCPUs (AMD EPYC).", "Its runs, timed or not, include those on its reference."]}}